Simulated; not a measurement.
{"formula": "AgAu3Al2", "space_group": "C2/m", "property": "orbital make-up of the electronic states", "method": {"name": "r²SCAN, with Löwdin's projections of the states", "program": "our DFT code", "known_error": "In our tests on 61 crystals, our DFT code and VASP agreed within 0.05 eV on a centre and 1 point on a share nine times in ten, but another choice of orbitals often changes a share by 10 to 60% of itself, and typically moves a centre by 0.1 eV, or by 0.3 for an early metal's d and 0.7 for a metal's p."}, "notes": ["Our DFT code projects the states on free atoms' orbitals, made orthogonal by Löwdin's method, and our own script averages over energy, so counts and shares are approximate.", "A shell's centre is the mean energy of the middle 80% of its filled states, over all its element's atoms, and its marks are the means around their 10% and 90% points. Its count includes its share of the bonds, so a formally empty shell has one too.", "Energies are from the Fermi level, and states are counted down to −12 eV, or −17 for Al 3p. A shell may have gaps between its marks, so its centre is a mean and needn't be a level. Weight in a distant band can pull a mark far out, and the centre too.", "Densities of states are of both spins, and are converged to about 5%, except beside narrow peaks and in dips. Those at the Fermi level are averaged over about 0.1 eV, so beside a steep edge they take in its tail.", "These states are calculated without spin–orbit coupling, which would split Au 5d."], "caution": "Some of these results are doubtful; see the notes after them.", "structure": {"cell": {"a": 12.004, "b": 4.955, "c": 7.504, "beta": 113.41}, "sites": [["Ag", "4i", 0.1258, 0, 0.1256], ["Au", "4i", 0.0417, 0, 0.7104], ["Au", "4i", 0.3032, 0, 0.9418], ["Au", "4i", 0.3661, 0, 0.413], ["Al", "4i", 0.1961, 0, 0.5421], ["Al", "4i", 0.4753, 0, 0.7934]], "relaxed_in": "r²SCAN", "starting_structure": "a calculated one from the Alexandria database"}, "values": {"filled_shells": {"Ag 4d": {"electrons_per_atom": 9.8, "centre_eV": -4.91, "lower_mark_eV": -6.5, "upper_mark_eV": -3.3}, "Au 5d": {"electrons_per_atom": 9.7, "centre_eV": -5.18, "lower_mark_eV": -6.8, "upper_mark_eV": -3.5}, "Al 3p": {"electrons_per_atom": 2.4, "centre_eV": -4.35, "lower_mark_eV": -8.1, "upper_mark_eV": -0.7}}, "states_at_the_fermi_level_per_eV_per_atom": 0.27, "mean_states_per_eV_per_atom_in_ranges_from_the_fermi_level": {"−1.5 to 0 eV": 0.31, "−0.3 to 0 eV": 0.27, "0 to 0.3 eV": 0.25, "0 to 1.5 eV": 0.23}, "shares_at_the_fermi_level_percent": {"Al 3p": 38, "Au 5d": 12, "Ag 4d": 4, "the rest": 46}, "states_at_the_fermi_level_per_eV_per_atom_of_its_element": {"Ag 4d": 0.069, "Au 5d": 0.064, "Al 3p": 0.31}}, "ground_state": {"method": "r²SCAN", "program": "our DFT code", "energy_above_hull_meV_per_atom": 72, "magnetic_order": "none"}, "notes_on_the_results": {"notes": ["Within 1.5 eV of the Fermi level the density of states, per eV and atom and averaged over about 0.1 eV, is highest (0.36) at −0.65 eV. Within 1.5 eV of the Fermi level it is lowest (0.19) at +1.00 eV.", "The rest of the states lies in shells that aren't named, such as most elements' outer s, or in no orbital, as between the atoms. At the Fermi level it is so large that the named shells are a poor description. Most metals' empty p shells aren't projected on, so their neighbours' counts and shares take in part of that weight."]}, "run_times": {"this_property": ["Our DFT code, r²SCAN single point with density of states (12 atoms, 320 k-points, 2,250-point k-mesh for the density of states): 67 s on 16 vCPUs (Intel Xeon)."]}}